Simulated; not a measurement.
{"formula": "Ca2RhIr2", "space_group": "Immm", "property": "a calculation that gave no result", "of": {"calculation": "magnetocrystalline anisotropy", "settings": {"functional": "r2SCAN", "self-consistent": false}}, "method": {"name": "magnetocrystalline anisotropy, for the crystal as relaxed in r²SCAN", "program": "dft"}, "notes": ["The remaining notes are on the crystal's structure and ground state.", "The magnetic orders were compared without spin–orbit coupling, which is strong on Rh, and can change which is lowest.", "r²SCAN can give a metal moments that are too large, or that the real one lacks, and can choose the wrong order."], "caution": "The crystal's structure or ground state is in some doubt; see the notes after the results.", "structure": {"cell": {"a": 4.613, "b": 4.925, "c": 9.056}, "sites": [["Ca", "4i", 0, 0, 0.3067], ["Rh", "2b", 0, 0.5, 0.5], ["Ir", "4g", 0, 0.2551, 0]], "relaxed_in": "r²SCAN", "starting_structure": "a calculated one from the Alexandria database"}, "ground_state": {"method": "r²SCAN", "program": "dft", "energy_above_hull_meV_per_atom": 45, "magnetic_order": "antiferromagnetic", "kind_of_order_is_decided_in_this_method": false}, "notes_on_the_results": {"notes": ["The anisotropy is not settled, since the spins' response to spin–orbit coupling could not be solved.", "The remaining notes are on the crystal's structure and ground state.", "The magnetic order is undecided, since the lowest states are too close to rank with confidence."]}, "run_times": {"this_calculation": ["r²SCAN single point with force-theorem magnetic anisotropy, stopped by an error (10 atoms, 192 k-points, spin-polarised): 64 s on 16 vCPUs (Intel Xeon)."]}}